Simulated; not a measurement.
{"film": "amorphous In–Ga–Zn oxide (In:Ga:Zn = 3:1:1)", "defect": "one added H", "method": "Plane-wave PAW DFT in VASP 6.6.1, with the potentials In_d, Ga_d_GW, Zn, O and H, at 450 eV, in a periodic amorphous cell of about 72 metal atoms, made self-consistent at the one k-point (¼, ¼, ¼). Each run begins with a rough one in PBEsol, which in a charged cell gives a BRMIX warning, as it starts from neutral atoms. Every run is a single point at a structure that r²SCAN relaxed in our DFT code, in a cell that a learned potential had quenched. A defect's structure is a minimum from a search about one site. It needn't be the lowest there, nor its charge the stable one. The cell has one defect for about 100 O, and a uniform background cancels any charge. Its O are matched to the perfect film's by the least movement, which also names any vacant site, and a distance from the defect is from the nearest of that site and its H. r²SCAN and LAK are meta-GGAs, and HSE06 is a screened hybrid. A quadrupole coupling, as NMR sees it, is C_Q = eQV_zz/h, where V_zz is the largest principal value in size of the electric field gradient at the nucleus, with the atoms at rest and no spin. η is that tensor's asymmetry, from 0 to 1, and near 1 the sign of C_Q means little. Q is 2.85783 for ²H, −25.58 for ¹⁷O, 772 for ¹¹⁵In, 107 for ⁷¹Ga and 122 for ⁶⁷Zn, in mb (Pyykkö, Mol. Phys. 116, 1328, 2018), the last good to 8%. The cores are frozen, so their polarisation is left out. The atoms described are any H, any hydroxyl's O, the nearest metal to any H on metal and, where electrons are trapped, the nearby metal or pair of metals whose spheres gain most s electrons in r²SCAN. Beside an H, those must also match the metals that hold the electrons in our DFT code. If that leaves no O or no metal, the most changed one is added, which is that within 4 Å whose 1s level the defect moves most, up or down. In, Ga and Zn count as bonded to O within 2.65, 2.35 and 2.5 Å, and to H within 2.45, 2.2 and 2.25, and H to O within 1.3.", "film's_making": "The film is modelled by 8 cubic, periodic and stoichiometric cells of 168 atoms, with no surface and no hydrogen of their own. A learned potential cooled each from a melt, at 10 K/ps from 1,900 to 700 K, at no pressure. r²SCAN relaxed the cells to zero pressure, though a cube keeps a shear stress of about 1 GPa, and aged them: it put a vacancy (neutral, and +2) or a proton at each O, or a hydride beside each metal atom, relaxed, undid that and relaxed again, and kept any form that was over 0.04 eV lower with no O–O or metal–metal bond. A wider search can still find lower ones. A sputtered or ALD film isn't made so, and its structure may differ.", "known_errors": "Against PySCF's r²SCAN with all electrons in 11 small molecules, the gradients at In, Ga and Zn were on average 10 to 12% too small with the usual potentials, and 2 to 4% with semicore ones, which free the next s and p shells. With either they were about 4% too small at O, and 3% too large at H. In four cells of amorphous InGaZnO₄, semicore potentials raised In's by 10%, Ga's by 9% and Zn's by 4%. No value here is corrected for that. In five defects' cells with the usual potentials, a cutoff of 600 eV or four k-points moved an element's in r²SCAN by under 1% on average. No larger cell was tried, and no second code has repeated a film.", "lab_check": "Against seven measured couplings of Zn, Ga and O in crystalline oxides and hydroxides, r²SCAN's median miss was 20%, which misses our bar of 15%, LAK's 20% and HSE06's 18%. r²SCAN's were 20 to 26% too small at three Ga, 43% at the one Zn, and up to 17% too large at three O. With semicore potentials, which we tried afterwards, its median miss was 18%. We found none at In or H, or in a film.", "series": "Quadrupole couplings: added H atoms in amorphous In–Ga–Zn oxide (In:Ga:Zn = 3:1:1)", "cell": {"name": "cell 1, site 124", "atoms_with_no_defect": "In42 Ga14 Zn14 O98", "side_Å": 13.01, "film's_density_g/cm³": 6.27}, "charge": "−1", "hydrogen_is": "a hydroxyl", "atoms_within_4_Å_of_the_defect_or_described_below,_by_their_numbers_in_this_cell,_xyz_in_Å": "H 168: 0.00 0.00 0.00; O 124: 0.42 -0.71 -0.52; O 142: -0.57 1.99 0.39; In 7: 2.35 -0.73 0.37; O 119: -2.10 -1.02 1.05; O 157: 1.05 -0.82 2.22; Zn 59: -0.49 -2.41 -1.08; O 105: 2.35 1.32 0.31; In 22: -2.47 1.11 0.35; In 21: -0.73 0.23 -2.70; In 28: -0.70 -2.10 2.12; In 31: 1.18 2.46 1.57; O 76: -1.98 -1.50 -1.94; O 113: -2.56 1.33 -2.00; O 160: -0.32 -3.49 0.54; In 25: 2.04 -0.12 -2.97; Zn 61: -3.20 -2.04 -0.56; O 70: 0.66 -2.97 -2.45; O 78: 3.55 -1.03 -1.44", "about_this_form": ["In r²SCAN this form's highest filled level lies over the conduction edge or within 0.3 eV of it, so in a larger cell the band may take its electrons.", "Its H is bonded as at charge +1, and metals nearby trap the two further electrons. Except in Ga-rich films with no In, such forms nearly always lie over their site's form at +1 in HSE06, even with the Fermi level at the conduction edge.", "The film doesn't go back once this defect is undone, so its changes include a lasting rearrangement."], "nuclei": [{"nucleus": "²H of atom 168", "is": "a hydroxyl's H", "neighbours_(and_how_many_O_each_metal_has)": "nearest O at 0.973 and 2.11 Å; its O has Zn at 2.01 Å (4 O), In at 2.13 Å (6 O), In at 2.63 Å (5 O)", "C_Q_MHz": {"r²SCAN": 0.276, "LAK": 0.276, "HSE06": 0.278}, "η": {"r²SCAN": 0.09, "LAK": 0.1, "HSE06": 0.09}}, {"nucleus": "¹⁷O of atom 124", "is": "a hydroxyl's O", "neighbours_(and_how_many_O_each_metal_has)": "Zn at 2.01 Å (4 O), In at 2.13 Å (6 O), In at 2.63 Å (5 O); H at 0.973 Å", "from_the_defect_Å": 0.97, "in_the_perfect_film": "In at 2.06 Å (5 O), In at 2.06 Å (5 O), In at 2.17 Å (6 O)", "moved_from_there_Å": 1.32, "in_the_perfect_film_in_r²SCAN": {"C_Q_MHz": 6.25, "η": 0.37}, "C_Q_MHz": {"r²SCAN": -6.6, "LAK": -6.96, "HSE06": -6.67}, "η": {"r²SCAN": 0.76, "LAK": 0.68, "HSE06": 0.83}}, {"nucleus": "¹¹⁵In of atom 25", "is": "a metal with a share of the trapped electrons", "neighbours": "O at 2.16, 2.19, 2.29 and 2.33 Å; nearest metal In at 2.81 Å", "from_the_defect_Å": 3.61, "in_the_perfect_film": "O at 2.06, 2.07, 2.18, 2.18 and 2.18 Å; nearest metal In at 3.11 Å", "moved_from_there_Å": 0.35, "s_electrons_gained_in_r²SCAN": 0.14, "in_the_perfect_film_in_r²SCAN": {"C_Q_MHz": -211, "η": 0.62}, "C_Q_MHz": {"r²SCAN": -174, "LAK": -194, "HSE06": -198}, "η": {"r²SCAN": 0.88, "LAK": 0.79, "HSE06": 0.81}}, {"nucleus": "¹¹⁵In of atom 21", "is": "a metal with a share of the trapped electrons", "neighbours": "O at 2.18, 2.19, 2.25, 2.26 and 2.63 Å; nearest metal In at 2.81 Å", "from_the_defect_Å": 2.8, "in_the_perfect_film": "O at 2.06, 2.14, 2.15, 2.15 and 2.19 Å; nearest metal Zn at 2.98 Å", "moved_from_there_Å": 0.21, "s_electrons_gained_in_r²SCAN": 0.09, "in_the_perfect_film_in_r²SCAN": {"C_Q_MHz": -103, "η": 0.98}, "C_Q_MHz": {"r²SCAN": 132, "LAK": 133, "HSE06": 140}, "η": {"r²SCAN": 0.82, "LAK": 0.97, "HSE06": 0.91}}], "other_atoms_within_4_Å": {"columns": "the atom (and its neighbours), its distance from the defect in Å, C_Q in MHz in the perfect film in r²SCAN, the same here in r²SCAN, LAK and HSE06, and η here in r²SCAN", "rows": ["O 142 (In2Zn) 2.11 -4.99 4.55 4.18 -4.85 0.98", "In 7 (6 O) 2.49 216 -139 -138 -144 0.59", "O 119 (In3Zn) 2.56 2.07 2.10 1.99 2.22 0.81", "O 157 (In4) 2.59 -2.41 -2.13 -2.04 -2.26 0.82", "Zn 59 (4 O) 2.68 21.2 20.6 21.0 20.9 0.10", "O 105 (In3) 2.71 4.04 5.13 4.71 5.42 0.21", "In 22 (6 O) 2.73 -301 -274 -272 -291 0.16", "In 28 (6 O) 3.07 64 90 88 95 0.12", "In 31 (5 O) 3.15 199 196 195 206 0.65", "O 76 (InZn3) 3.16 -3.46 -3.32 -3.22 -3.45 0.81", "O 113 (In4) 3.51 -2.73 -2.81 -2.68 -2.94 0.89", "O 160 (In3Zn) 3.55 2.67 2.73 2.54 2.90 0.43", "Zn 61 (5 O) 3.83 27.4 28.3 29.0 28.6 0.85", "O 70 (InGaZn) 3.91 3.02 4.29 3.96 4.55 0.39", "O 78 (In4) 3.97 2.90 3.35 3.09 3.60 0.51"]}, "run_times": ["r²SCAN ground state, with core levels and field gradients, in VASP, 2 runs (168 to 169 atoms): 529 to 737 s each on 16 vCPUs (AMD EPYC, Intel Xeon).", "LAK ground state, with core levels and field gradients, in VASP (169 atoms): 1,001 s on 16 vCPUs (Intel Xeon).", "HSE06 ground state, with core levels and field gradients, in VASP (169 atoms): 3,183 s on 16 vCPUs (Intel Xeon)."]}